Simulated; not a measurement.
{"material": "amorphous Ge₁₄Se₈₆", "nominal_atomic_percent": {"Ge": 14.0, "Se": 86.0}, "how_its_cells_were_made": "A learned potential (a NEP) cooled 6 melts of about 100 atoms (starting temperature 1200 K) at 0.7 K/ps, under 0.3 GPa, and another, PET-MAD, annealed them. VASP, in r²SCAN+rVV10 without spin, then relaxed each glass's atoms and volume at 0 K. The melts were cooled under a load, which was chosen to bring six trial glasses near their measured densities. So fast a quench leaves more disorder than a real glass has, and the composition may really crystallise or unmix.", "cell": "Number 2 of 6. One cell's values scatter about the glass's.", "atoms_in_the_cell": {"Ge": 14, "Se": 86}, "structure": {"method": "A learned potential's quench, last relaxed in r²SCAN+rVV10 by our DFT code.", "cubic_cell_side_angstrom": 14.535, "positions_angstrom": {"Ge": [[12.05, 11.9, 4.68], [7.37, 8.35, 6.06], [3.61, 11.37, 14.19], [11.67, 6.43, 1.8], [9.97, 5.32, 13.39], [14.34, 14.35, 3.78], [3.09, 4.62, 11.86], [7.21, 1.75, 6.48], [5.06, 7.04, 10.02], [4.8, 9.76, 2.31], [12.19, 2.56, 14.22], [8.48, 14.06, 8.87], [9.03, 11.81, 11.52], [2.28, 1.58, 3.87]], "Se": [[5.8, 5.69, 2.29], [8.11, 6.45, 14.37], [7.18, 12.89, 10.47], [10.67, 13.51, 11.73], [7.61, 5.41, 3.85], [3.44, 8.65, 10.62], [11.79, 4.83, 5.47], [1.83, 3.45, 6.86], [9.91, 2.96, 13.69], [10.47, 8.32, 2.57], [5.37, 5.27, 11.59], [10.91, 2.81, 9.74], [8.5, 13.1, 6.69], [10.3, 12.83, 1.6], [13.52, 3.55, 12.5], [6.36, 6.22, 5.65], [9.3, 5.79, 11.18], [0.63, 14.41, 9.34], [5.06, 3.88, 8.43], [2.45, 13.02, 8.8], [14.15, 7.46, 11.05], [9.17, 2.22, 5.21], [14.3, 8.65, 2.5], [4.24, 6.08, 8.0], [12.01, 6.4, 13.97], [5.22, 12.79, 0.68], [3.1, 2.35, 12.64], [1.86, 6.1, 13.25], [9.8, 0.58, 1.81], [6.9, 2.02, 12.34], [13.89, 6.38, 2.72], [9.87, 11.88, 3.69], [9.63, 7.64, 6.21], [12.56, 3.15, 2.03], [14.19, 2.83, 7.41], [1.55, 4.41, 10.06], [5.24, 3.07, 6.16], [2.33, 3.79, 1.3], [13.79, 12.15, 3.09], [12.35, 13.64, 6.29], [3.6, 8.59, 4.01], [10.6, 4.4, 2.43], [9.98, 9.27, 13.56], [12.62, 0.17, 14.28], [1.67, 11.8, 0.96], [13.16, 4.94, 7.37], [12.21, 10.48, 10.01], [12.59, 9.83, 5.72], [1.51, 10.93, 8.26], [4.05, 2.19, 1.02], [4.38, 9.14, 0.06], [8.19, 10.85, 13.51], [1.35, 6.72, 9.61], [3.08, 5.96, 0.71], [3.17, 11.84, 11.91], [0.17, 14.29, 13.26], [0.88, 0.97, 2.01], [7.13, 10.29, 4.71], [7.44, 0.09, 13.59], [12.71, 8.31, 9.34], [12.91, 2.03, 10.87], [7.5, 0.68, 1.33], [9.6, 4.37, 6.19], [10.81, 13.82, 9.4], [9.86, 10.06, 10.13], [11.29, 9.74, 0.89], [1.83, 3.83, 4.54], [4.58, 1.52, 3.26], [3.64, 10.43, 5.45], [0.34, 8.59, 0.16], [12.31, 0.75, 4.6], [4.42, 12.08, 2.82], [7.2, 8.06, 9.74], [1.53, 14.51, 5.43], [11.07, 5.12, 9.76], [4.88, 10.57, 10.95], [7.11, 9.33, 2.57], [14.31, 13.22, 11.2], [4.86, 1.49, 11.34], [6.48, 9.44, 7.98], [0.03, 10.81, 14.12], [10.65, 9.61, 7.03], [6.76, 4.59, 0.52], [7.61, 1.75, 8.82], [1.34, 10.89, 5.94], [6.55, 14.1, 5.84]]}}, "density": {"method": "The volume that VASP's r²SCAN+rVV10 gave after the learned potential's quench.", "known_error": "It was about 4% under the measured density in 32 chalcogenide glasses and films.", "g_per_cm3": 4.22}, "thermal_conductivity": {"method": "Calculated by the harmonic theory of Allen and Feldman, in r²SCAN+rVV10 without spin, by our plane-wave PAW DFT code. That relaxed the cell's atoms again at its volume, to 0.003 eV/Å, and found its force constants by perturbation theory, at 300 eV and Γ. They were interpolated to 4×4×4 wavevectors, with the long-ranged forces of the Born charges. A mode's diffusivity sums its couplings to the others by the heat flux, and we gave that sum's delta function a Gaussian's standard deviation of 0.36 meV, which is four spacings of the lower half of the modes. The modes have Bose–Einstein statistics, and the structure is frozen at every temperature. Anharmonicity, the long free paths of sound waves, any electrons' heat and a film's interfaces are left out.", "known_error": "It usually reads low, and it failed its check on changes. For about 35 chalcogenide glasses and films at room temperature, it gave a median of about 0.75 of the measured value, and 0.6 to 1.15 for eight in ten. Most bulk selenides read about 0.7, as did Ge₂Sb₂Te₅, the best-measured film, while one laboratory's films and two Te-rich glasses mostly read high. It followed the changes among bulk Ge–Ga–Se glasses, but among like tellurides it did worse than assuming none. Other temperatures are unchecked, and many such glasses soften or crystallise below 600 K.", "at_300_k_w_per_m_k": 0.142, "along_x_y_and_z_at_300_k_w_per_m_k": [0.14, 0.13, 0.156], "by_temperature_w_per_m_k": {"100 K": 0.13, "150 K": 0.137, "200 K": 0.14, "250 K": 0.141, "300 K": 0.142, "400 K": 0.143, "500 K": 0.143, "600 K": 0.144}}, "dielectric_response": {"method": "Perturbation theory in r²SCAN+rVV10 by our DFT code, on one shifted k-point, with the ions' part from the harmonic modes at Γ. One soft mode can dominate that part in a cell.", "known_error": "These weren't checked against measurements, and defect levels in a quenched cell's gap can inflate them. In 99 chalcogenide cells the electronic constant was a median 6% above that of a method in VASP, and the static one 9%.", "electronic_dielectric_constant": 6.81, "static_dielectric_constant": 8.41, "mean_born_charges_e": {"Ge": 2.36, "Se": -0.38}}, "run_times": ["r²SCAN+rVV10 relaxation, perturbation theory with a field and Allen–Feldman sums in our DFT code (100 atoms): 1,369 s on 16 vCPUs (AMD EPYC)."]}